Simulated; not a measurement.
{"formula": "K2UGeO6", "space_group": "P4_2/m", "property": "infrared spectrum", "method": {"name": "r²SCAN, from the harmonic vibrations at Γ and the Born charges", "program": "dft", "known_error": "In our tests of r²SCAN on 200 measured infrared and Raman lines of 41 crystals, half of the frequencies were within 1.6% and nine in ten within 7%, soft ones worst, but no intensity was compared with a measurement."}, "notes": ["By symmetry, the optical modes are 5Ag + 7Bg + 6Eg, seen in Raman spectra alone; 7Au + 10Eu, seen in infrared spectra alone; and 6Bu, seen in neither.", "Only a few kinds of bond are examined in naming a mode's motion, so it may also stretch others.", "The lines are at their harmonic, transverse frequencies. Stability away from Γ wasn't calculated. Intensities are areas, averaged over directions and for a mole of the formula as it's written. A relative one has the largest as 100, and is null where symmetry forbids the line. Brackets give the direction of the field that is absorbed. Only the main shares of the kinetic energy are given.", "In our test on UO₂F₂, two programs' U–O stretches differed by 5 to 7%.", "The values leave out spin–orbit coupling.", "The remaining notes are on the crystal's structure and ground state.", "Where empty 5f levels set the gap, that in r²SCAN can be far narrower than a hybrid functional's, and we haven't tested it against measurement.", "With spin–orbit coupling a gap in r²SCAN is usually too narrow, so it needn't be nearer the real one than the gap without."], "values": {"infrared_active_lines": 17, "strongest_line_cm-1": 688, "its_intensity_km_per_mol": 1967, "total_intensity_km_per_mol": 6911, "highest_polar_longitudinal_frequency_cm-1": 870, "lines": [{"frequency_cm-1": 31, "symmetry": "Au (∥ c)", "relative_intensity": 3, "raman_active": false, "kinetic_energy": "K 90%"}, {"frequency_cm-1": 41, "symmetry": "Bu", "relative_intensity": null, "raman_active": false, "kinetic_energy": "K 95%"}, {"frequency_cm-1": 64, "symmetry": "Eu (⊥ c)", "relative_intensity": 3, "raman_active": false, "kinetic_energy": "K 85%"}, {"frequency_cm-1": 75, "symmetry": "Eg", "relative_intensity": null, "raman_active": true, "kinetic_energy": "O 67%, Ge 25%"}, {"frequency_cm-1": 79, "symmetry": "Eu (⊥ c)", "relative_intensity": 1, "raman_active": false, "kinetic_energy": "U 62%, K 21%"}, {"frequency_cm-1": 104, "symmetry": "Bu", "relative_intensity": null, "raman_active": false, "kinetic_energy": "U 75%, O 22%"}, {"frequency_cm-1": 124, "symmetry": "Eg", "relative_intensity": null, "raman_active": true, "kinetic_energy": "K 71%, O 27%"}, {"frequency_cm-1": 131, "symmetry": "Eu (⊥ c)", "relative_intensity": 6, "raman_active": false, "kinetic_energy": "K 83%"}, {"frequency_cm-1": 141, "symmetry": "Eg", "relative_intensity": null, "raman_active": true, "kinetic_energy": "O 71%, K 20%"}, {"frequency_cm-1": 151, "symmetry": "Au (∥ c)", "relative_intensity": 0, "raman_active": false, "kinetic_energy": "K 79%"}, {"frequency_cm-1": 160, "symmetry": "Bg", "relative_intensity": null, "raman_active": true, "kinetic_energy": "K 94%"}, {"frequency_cm-1": 161, "symmetry": "Eu (⊥ c)", "relative_intensity": 4, "raman_active": false, "kinetic_energy": "O 45%, K 27%, Ge 22%"}, {"frequency_cm-1": 192, "symmetry": "Bg", "relative_intensity": null, "raman_active": true, "kinetic_energy": "Ge 64%, O 31%"}, {"frequency_cm-1": 196, "symmetry": "Au (∥ c)", "relative_intensity": 2, "raman_active": false, "kinetic_energy": "O 41%, U 25%, Ge 22%"}, {"frequency_cm-1": 196, "symmetry": "Bu", "relative_intensity": null, "raman_active": false, "kinetic_energy": "O 96%"}, {"frequency_cm-1": 210, "symmetry": "Eu (⊥ c)", "relative_intensity": 10, "raman_active": false, "kinetic_energy": "O 77%"}, {"frequency_cm-1": 221, "symmetry": "Eg", "relative_intensity": null, "raman_active": true, "kinetic_energy": "O 79%, Ge 21%"}, {"frequency_cm-1": 221, "symmetry": "Eu (⊥ c)", "relative_intensity": 4, "raman_active": false, "kinetic_energy": "K 45%, U 29%, O 21%"}, {"frequency_cm-1": 242, "symmetry": "Ag", "relative_intensity": null, "raman_active": true, "kinetic_energy": "O 100%"}, {"frequency_cm-1": 260, "symmetry": "Au (∥ c)", "relative_intensity": 28, "raman_active": false, "kinetic_energy": "O 81%, U 15%"}, {"frequency_cm-1": 267, "symmetry": "Bu", "relative_intensity": null, "raman_active": false, "kinetic_energy": "O 98%"}, {"frequency_cm-1": 272, "symmetry": "Bg", "relative_intensity": null, "raman_active": true, "kinetic_energy": "O 98%"}, {"frequency_cm-1": 275, "symmetry": "Ag", "relative_intensity": null, "raman_active": true, "kinetic_energy": "O 100%"}, {"frequency_cm-1": 300, "symmetry": "Au (∥ c)", "relative_intensity": 7, "raman_active": false, "kinetic_energy": "O 68%, Ge 29%"}, {"frequency_cm-1": 304, "symmetry": "Eu (⊥ c)", "relative_intensity": 11, "raman_active": false, "kinetic_energy": "O 71%, K 22%"}, {"frequency_cm-1": 343, "symmetry": "Bu", "relative_intensity": null, "raman_active": false, "kinetic_energy": "O 84%, U 15%"}, {"frequency_cm-1": 351, "symmetry": "Ag", "relative_intensity": null, "raman_active": true, "kinetic_energy": "O 100%"}, {"frequency_cm-1": 352, "symmetry": "Au (∥ c)", "relative_intensity": 5, "raman_active": false, "kinetic_energy": "O 90%"}, {"frequency_cm-1": 366, "symmetry": "Bg", "relative_intensity": null, "raman_active": true, "kinetic_energy": "O 80%, Ge 19%"}, {"frequency_cm-1": 390, "symmetry": "Eg", "relative_intensity": null, "raman_active": true, "kinetic_energy": "O 71%, Ge 28%"}, {"frequency_cm-1": 392, "symmetry": "Bg", "relative_intensity": null, "raman_active": true, "kinetic_energy": "O 99%"}, {"frequency_cm-1": 400, "symmetry": "Eu (⊥ c)", "relative_intensity": 28, "raman_active": false, "kinetic_energy": "O 68%, Ge 27%"}, {"frequency_cm-1": 649, "symmetry": "Au (∥ c)", "relative_intensity": 73, "raman_active": false, "kinetic_energy": "O 86%", "motion": "stretches Ge–O"}, {"frequency_cm-1": 667, "symmetry": "Eg", "relative_intensity": null, "raman_active": true, "kinetic_energy": "O 85%, Ge 15%", "motion": "stretches Ge–O"}, {"frequency_cm-1": 688, "symmetry": "Eu (⊥ c)", "relative_intensity": 100, "raman_active": false, "kinetic_energy": "O 85%, Ge 15%", "motion": "stretches Ge–O"}, {"frequency_cm-1": 721, "symmetry": "Bg", "relative_intensity": null, "raman_active": true, "kinetic_energy": "O 92%", "motion": "stretches Ge–O and U–O"}, {"frequency_cm-1": 752, "symmetry": "Ag", "relative_intensity": null, "raman_active": true, "kinetic_energy": "O 100%", "motion": "stretches U–O and Ge–O"}, {"frequency_cm-1": 783, "symmetry": "Bu", "relative_intensity": null, "raman_active": false, "kinetic_energy": "O 99%", "motion": "stretches Ge–O"}, {"frequency_cm-1": 806, "symmetry": "Eu (⊥ c)", "relative_intensity": 65, "raman_active": false, "kinetic_energy": "O 88%", "motion": "stretches U–O"}, {"frequency_cm-1": 835, "symmetry": "Ag", "relative_intensity": null, "raman_active": true, "kinetic_energy": "O 100%"}, {"frequency_cm-1": 841, "symmetry": "Bg", "relative_intensity": null, "raman_active": true, "kinetic_energy": "O 95%"}]}, "structure": {"cell": {"a": 5.772, "c": 9.747}, "sites": [["K", "2c", 0, 0.5, 0], ["K", "2e", 0, 0, 0.25], ["U", "2d", 0, 0.5, 0.5], ["Ge", "2f", 0.5, 0.5, 0.25], ["O", "4j", 0.2056, 0.1197, 0], ["O", "8k", 0.2657, 0.3852, 0.3447]], "relaxed_in": "r²SCAN", "starting_structure": "a calculated one from the Open Quantum Materials Database"}, "ground_state": {"method": "r²SCAN", "program": "dft", "energy_above_hull_meV_per_atom": 0, "magnetic_order": "none"}, "notes_on_the_results": {"notes": ["The Born charges, as means over directions and each element's atoms, are 1.24 for K, 5.34 for U, 3.77 for Ge and −1.93 for O. A line's dipole needn't follow from the mean Born charges, since their principal values run from −3.92 to −0.82 for O."]}, "run_times": {"this_property": ["r²SCAN DFPT Γ-point phonons, permittivity and Born charges with their ground state (20 atoms, 75 k-points, 144-point k-mesh for the field's response in a reduced basis): 15 min on 16 vCPUs (AMD EPYC)."]}}